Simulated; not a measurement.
{"formula": "LaPt", "space_group": "Cmcm", "property": "phonon spectrum", "method": {"name": "harmonic phonons by finite displacements in r²SCAN", "program": "The DFT code for the forces and phonopy 4.13 for the interpolation, with our own scripts for the force constants and sums", "known_error": "In our tests on crystals that r²SCAN makes metals without moments, the entropy at 298 K was typically 2% from the measured one and at worst 13% too low (13 crystals), the highest optical frequency at Γ, without any longitudinal shift, typically 4% and at worst 14% (14), and the zone's boundary wasn't tested."}, "notes": ["The force constants are from frozen waves at 12 distinct wavevectors, on a superlattice that is at least 12 Å across.", "The electrons are smeared by 0.15 eV, which weakens any anomaly that comes from the Fermi surface.", "The sums over the modes are given whether or not the crystal survives to each temperature, and leave out anharmonicity, thermal expansion and the electrons' part.", "The k-points can move a metal's low modes far: in our tests a denser mesh raised one by half in one metal, and made a large imaginary one real in another.", "An instability that the Fermi surface causes between the calculated wavevectors could be missed, as could a weak one to a uniform strain.", "The Debye temperature is that of a Debye spectrum with the same mean frequency, and can lie far from the usual one, which rests on the sound waves.", "The dispersion's lines are in the reciprocal axes of the conventional cell, and run from Γ up to the wave that doubles the primitive cell. A point with * is interpolated, which is least sure for the lowest branches, and can make a real mode imaginary.", "Wavevectors q are in the reciprocal axes of the conventional cell. After ≡ comes the shortest equivalent one.", "The values leave out spin–orbit coupling."], "values": {"has_imaginary_modes": false, "highest_frequency_cm-1": 146, "optical_frequencies_at_gamma_cm-1": [59, 68, 78, 90, 92, 97, 102, 114, 126], "frequencies_at_zone_boundary_cm-1": {"q = (1, 0, 0) ≡ (0, 1, 0)": [32, 40, 48, 48, 73, 77, 90, 103, 104, 106, 109, 118], "q = (1/2, 1/2, 1/2)": [40, 40, 61, 61, 74, 74, 94, 94, 111, 111, 123, 123], "q = (1/2, 1/2, 0)": [50, 56, 61, 74, 80, 80, 81, 90, 95, 105, 133, 137], "q = (0, 0, 1/2)": [55, 55, 60, 60, 81, 81, 81, 81, 105, 105, 113, 113], "q = (1, 0, 1/2) ≡ (0, 1, 1/2)": [58, 58, 64, 64, 66, 66, 79, 79, 94, 94, 145, 145]}, "dispersion_cm-1": {"(ζ, 0, 0)": {"ζ = 0": [0, 0, 0, 59, 68, 78, 90, 92, 97, 102, 114, 126], "ζ = 1/4*": [30, 32, 59, 70, 74, 75, 86, 94, 109, 110, 112, 131], "ζ = 1/2": [51, 59, 60, 78, 78, 78, 81, 84, 95, 109, 124, 146], "ζ = 3/4*": [55, 55, 56, 61, 74, 81, 84, 94, 103, 106, 115, 132], "ζ = 1": [32, 40, 48, 48, 73, 77, 90, 103, 104, 106, 109, 118]}, "(0, ζ, 0)": {"ζ = 0": [0, 0, 0, 59, 68, 78, 90, 92, 97, 102, 114, 126], "ζ = 1/4*": [9, 13, 24, 58, 67, 79, 92, 93, 98, 103, 113, 126], "ζ = 1/2": [17, 26, 45, 54, 63, 81, 91, 99, 99, 104, 111, 123], "ζ = 3/4*": [25, 38, 47, 56, 62, 81, 90, 101, 104, 106, 108, 120], "ζ = 1": [32, 40, 48, 48, 73, 77, 90, 103, 104, 106, 109, 118]}, "(0, 0, ζ)": {"ζ = 0": [0, 0, 0, 59, 68, 78, 90, 92, 97, 102, 114, 126], "ζ = 1/8*": [13, 15, 29, 61, 72, 77, 90, 90, 99, 100, 115, 125], "ζ = 1/4*": [27, 31, 55, 64, 74, 78, 82, 93, 95, 104, 115, 121], "ζ = 3/8*": [41, 47, 66, 69, 73, 75, 82, 88, 99, 107, 114, 116], "ζ = 1/2": [55, 55, 60, 60, 81, 81, 81, 81, 105, 105, 113, 113]}}, "density_of_states": {"bin_width_cm-1": 10, "percent_of_modes": [0, 0, 1, 3, 7, 9, 13, 15, 12, 9, 10, 7, 9, 4, 1]}, "mean_frequency_cm-1": 83, "mean_frequency_by_element_cm-1": {"La": 96, "Pt": 70}, "debye_temperature_of_the_mean_frequency_K": 160, "widest_gap_cm-1": 0, "zero_point_energy_meV_per_atom": 15.5, "vibrational_free_energy_meV_per_atom": {"50 K": 14, "100 K": 5, "200 K": -29, "298 K": -75, "600 K": -259, "1000 K": -565}, "vibrational_entropy_J_per_K_mol_atoms": {"50 K": 10.2, "100 K": 23.6, "200 K": 39.7, "298 K": 49.5, "600 K": 66.8, "1000 K": 79.5}, "isochoric_heat_capacity_J_per_K_mol_atoms": {"50 K": 15.8, "100 K": 22.0, "200 K": 24.1, "298 K": 24.6, "600 K": 24.9, "1000 K": 24.9}, "isochoric_specific_heat_at_298_K_J_per_g_K": 0.147, "mean_on_site_force_constant_N_per_m": {"La": 82, "Pt": 61}, "rms_displacement_along_one_axis_at_298_K_Å": {"La": 0.1, "Pt": 0.106}, "rms_displacement_along_one_axis_at_0_K_Å": {"La": 0.038, "Pt": 0.037}, "rms_displacement_by_axis_at_298_K_Å": {"La": {"a": 0.098, "b": 0.099, "c": 0.103}, "Pt": {"a": 0.109, "b": 0.108, "c": 0.102}}}, "structure": {"cell": {"a": 3.987, "b": 11.176, "c": 4.541}, "sites": [["La", "4c", 0, 0.1352, 0.25], ["Pt", "4c", 0, 0.4081, 0.25]], "relaxed_in": "r²SCAN", "starting_structure": "a calculated one from the Materials Project"}, "ground_state": {"method": "r²SCAN", "program": "dft", "energy_above_hull_meV_per_atom": 0, "magnetic_order": "none"}, "notes_on_the_results": {"notes": ["The zone's boundary is listed only where a wave doubles the cell. The softest mode there has 57% of its kinetic energy on Pt and 43% on La, and moves the atoms mostly along a.", "The spectrum has no gap wider than 6 cm⁻¹."]}, "run_times": {"this_property": ["r²SCAN single point (4 atoms, 1,536 k-points): 76 s on 4 vCPUs (Intel Xeon).", "r²SCAN single point, 42 runs: from 18 s (4 atoms, 1,536 k-points) to 2.2 min (16 atoms, 384 k-points) on 16 vCPUs (AMD EPYC), summing to 53 min.", "phonopy, phonon spectrum and thermal properties from given force constants (4 atoms): 1 s on 4 vCPUs (Intel Xeon).", "phonopy, phonon density of states from given force constants (4 atoms): 1 s on 4 vCPUs (Intel Xeon).", "phonopy, phonon dispersion from given force constants (4 atoms): 1 s on 4 vCPUs (Intel Xeon).", "Together these used 14 vCPU-hours."]}}